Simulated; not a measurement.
{"material": "amorphous Mg₀.₆B₀.₄O₁.₂ on 4H-SiC", "family": "amorphous insulators on GaN and silicon carbide", "design": {"channel": "4H-SiC", "host": "Mg", "guest": "B", "share": 0.4, "nitrogen": 0}, "what": "one cell of amorphous Mg₀.₆B₀.₄O₁.₂", "formula": "Mg36B24O72", "method": "Quenched from the melt with the learned potential PET-MAD, which also gave the vibrations, and relaxed with its cell in r²SCAN (our DFT code). The gap with vibrations is from one snapshot, so its difference from the gap at rest is noisy. A gap is at Γ. It passes over one filled level for every 20 anions, and up to as many empty ones that are spread over fewer than ten atoms. The optical permittivity is from r²SCAN in VASP.", "check_against_measurements": {"summary": "Barriers for holes were compared with 18 photoemission values from three groups, mostly of simple oxides on GaN. A change of insulator within one group's values was 0.63 eV off, against 1.03 eV for predicting no change, but among the metal oxides alone it was hardly better than predicting no change. Barriers for electrons failed the same check (1.6 eV off, no better than no change), and oxynitrides, the interface's own dipole and the other properties are unchecked.", "properties": {"barrier for holes": {"bar": "missed, with an error in a change of 0.63 eV, where 0.5 was allowed and predicting no change gives 1.03", "least_change_taken_as_resolved": "0.65 eV"}}, "failed": {"barrier for electrons": "an error in a change of 1.63 eV, against a bar of 0.50 and 1.60 for predicting no change"}}, "known_limit": "Against 12 measured cases on GaN and SiC, ten of this method's conduction edges were within about 0.8 eV, as often high as low. MgO's was about 3 eV too low, and that of an oxide of Al and Ti 1.5 eV too high. So a change in the barrier for electrons between insulators was no better than predicting none.", "caveats": ["By our own rule, a cell is partly crystallised if its cations' strongest Bragg peak is over half a perfect crystal's. Glassy ones have 0.15 to 0.4 of it, and some lie between.", "The hybrid's gaps of these glasses can miss those of real films by about 2 eV either way. Silica's is 9.9 eV against a measured 8.9 (Afanas'ev and Stesmans, 2000), and MgO's barriers on GaN are 2.3 eV for holes and 0.1 for electrons, against a measured 1.2 and 2.8 (Supardan and colleagues, 2019)."], "quench_ps": 15.0, "partly_crystallised": false, "density_g_cm3": 2.412, "optical_permittivity_zz": 2.393, "gap_ev": {"r2scan": 4.393, "hse06": 5.46, "dielectric_dependent_pbe0": 7.823, "dielectric_dependent_pbe0_with_vibrations": 7.484}, "cations": {"B": {"anions_around": 3.042, "median_bond_angstrom": 1.378}, "Mg": {"anions_around": 4.722, "median_bond_angstrom": 2.025}}, "largest_force_left_ev_angstrom": 0.024, "structure_from_learned_potential": {"lattice_angstrom": [[11.634, 0.0, 0.0], [0.0, 11.634, 0.0], [0.0, 0.0, 11.634]], "sites_fractional": [["B", 0.8739, 0.5776, 0.3873], ["B", 0.4974, 0.1989, 0.6059], ["Mg", 0.214, 0.8369, 0.3248], ["O", 0.6492, 0.3742, 0.4119], ["O", 0.113, 0.2447, 0.1448], ["B", 0.2586, 0.882, 0.9824], ["Mg", 0.6686, 0.3073, 0.7191], ["B", 0.4445, 0.7045, 0.6861], ["Mg", 0.5328, 0.9357, 0.4348], ["O", 0.22, 0.9166, 0.6487], ["O", 0.9952, 0.2826, 0.6767], ["B", 0.5991, 0.4771, 0.3886], ["O", 0.8156, 0.8135, 0.6265], ["O", 0.31, 0.3907, 0.6555], ["O", 0.5661, 0.4368, 0.708], ["O", 0.1919, 0.3091, 0.5069], ["O", 0.4797, 0.7614, 0.1847], ["O", 0.6899, 0.176, 0.8225], ["Mg", 0.7353, 0.9139, 0.0411], ["Mg", 0.9328, 0.3298, 0.8273], ["B", 0.9092, 0.7744, 0.9865], ["O", 0.225, 0.154, 0.7604], ["Mg", 0.9046, 0.683, 0.5645], ["O", 0.1383, 0.6916, 0.8304], ["O", 0.7903, 0.0098, 0.8954], ["B", 0.491, 0.5414, 0.214], ["Mg", 0.3027, 0.6588, 0.1296], ["O", 0.2921, 0.941, 0.8846], ["O", 0.6461, 0.7604, 0.0645], ["Mg", 0.1415, 0.9805, 0.7907], ["O", 0.5536, 0.9245, 0.7739], ["Mg", 0.4368, 0.0116, 0.1762], ["O", 0.6167, 0.1999, 0.5969], ["B", 0.4481, 0.8087, 0.2894], ["Mg", 0.2974, 0.4162, 0.3018], ["Mg", 0.8508, 0.8731, 0.7823], ["Mg", 0.1306, 0.1995, 0.6224], ["Mg", 0.8719, 0.0789, 0.266], ["O", 0.9339, 0.2541, 0.2507], ["O", 0.6824, 0.8791, 0.486], ["B", 0.0342, 0.946, 0.383], ["B", 0.9287, 0.3145, 0.5848], ["O", 0.1039, 0.1049, 0.9156], ["O", 0.8943, 0.4284, 0.5703], ["Mg", 0.081, 0.5891, 0.9531], ["B", 0.0661, 0.7582, 0.7639], ["O", 0.5543, 0.0496, 0.3019], ["O", 0.3312, 0.3415, 0.1202], ["O", 0.179, 0.9244, 0.0568], ["Mg", 0.4472, 0.8648, 0.895], ["Mg", 0.2912, 0.6617, 0.8783], ["Mg", 0.1698, 0.0932, 0.0789], ["O", 0.4217, 0.7228, 0.7985], ["B", 0.1512, 0.9895, 0.5687], ["Mg", 0.9479, 0.0472, 0.9775], ["B", 0.1753, 0.1866, 0.8657], ["O", 0.9797, 0.629, 0.4104], ["B", 0.27, 0.3874, 0.5454], ["O", 0.983, 0.0935, 0.1359], ["O", 0.7819, 0.6312, 0.4375], ["Mg", 0.3437, 0.2996, 0.7896], ["O", 0.3867, 0.5629, 0.2649], ["O", 0.5883, 0.5076, 0.2714], ["B", 0.0094, 0.2027, 0.1754], ["O", 0.828, 0.5867, 0.682], ["O", 0.7677, 0.0068, 0.6295], ["Mg", 0.3911, 0.4502, 0.014], ["O", 0.3338, 0.1315, 0.1245], ["O", 0.0549, 0.0432, 0.6287], ["B", 0.783, 0.1305, 0.8753], ["B", 0.5465, 0.4685, 0.8214], ["O", 0.9991, 0.4531, 0.0754], ["Mg", 0.6401, 0.7047, 0.4806], ["B", 0.9122, 0.4854, 0.003], ["O", 0.4972, 0.5474, 0.0968], ["O", 0.3194, 0.7798, 0.0017], ["O", 0.247, 0.5444, 0.001], ["Mg", 0.3835, 0.6252, 0.4372], ["O", 0.0671, 0.9141, 0.2773], ["O", 0.2058, 0.2901, 0.9095], ["O", 0.8897, 0.238, 0.5057], ["O", 0.0456, 0.725, 0.653], ["Mg", 0.1278, 0.6157, 0.3306], ["O", 0.0211, 0.8611, 0.8074], ["O", 0.3454, 0.2488, 0.2933], ["O", 0.3277, 0.4562, 0.4664], ["O", 0.4425, 0.2101, 0.5038], ["O", 0.2304, 0.0792, 0.5298], ["O", 0.1506, 0.4671, 0.253], ["Mg", 0.3392, 0.046, 0.6625], ["Mg", 0.6288, 0.0669, 0.7132], ["O", 0.8031, 0.5182, 0.0226], ["O", 0.8307, 0.7482, 0.9012], ["Mg", 0.1809, 0.7686, 0.5689], ["Mg", 0.5919, 0.218, 0.4215], ["Mg", 0.906, 0.0763, 0.5553], ["O", 0.5486, 0.5479, 0.4688], ["O", 0.7242, 0.1556, 0.3317], ["O", 0.4489, 0.1759, 0.7101], ["Mg", 0.6521, 0.5858, 0.0409], ["Mg", 0.167, 0.392, 0.0793], ["O", 0.8003, 0.3977, 0.7478], ["O", 0.9906, 0.7037, 0.0295], ["O", 0.5197, 0.9177, 0.0544], ["O", 0.906, 0.8827, 0.0429], ["O", 0.1146, 0.9142, 0.4702], ["Mg", 0.9941, 0.4178, 0.2391], ["O", 0.2372, 0.7051, 0.4299], ["Mg", 0.4499, 0.4773, 0.5984], ["Mg", 0.8125, 0.3218, 0.3725], ["O", 0.9525, 0.4911, 0.8878], ["B", 0.839, 0.4741, 0.6655], ["B", 0.5237, 0.8866, 0.6674], ["O", 0.6188, 0.5415, 0.8778], ["O", 0.3733, 0.9002, 0.292], ["Mg", 0.2923, 0.1938, 0.4354], ["O", 0.7273, 0.0134, 0.1864], ["O", 0.4809, 0.9667, 0.5916], ["B", 0.6676, 0.0711, 0.2688], ["O", 0.8769, 0.1922, 0.9087], ["B", 0.755, 0.899, 0.5758], ["B", 0.3367, 0.238, 0.1769], ["Mg", 0.0615, 0.8228, 0.1328], ["O", 0.451, 0.414, 0.8695], ["O", 0.8676, 0.4762, 0.3263], ["B", 0.5493, 0.8118, 0.1002], ["O", 0.9374, 0.007, 0.405], ["O", 0.1742, 0.7218, 0.2075], ["O", 0.5333, 0.7713, 0.6339], ["O", 0.4959, 0.7702, 0.3883], ["O", 0.3856, 0.6336, 0.6173], ["Mg", 0.7932, 0.5774, 0.8476]]}, "structure_after_r2scan": {"lattice_angstrom": [[11.531, 0.127, -0.053], [0.127, 11.468, -0.234], [-0.053, -0.234, 11.91]], "sites_fractional": [["B", 0.8702, 0.5698, 0.3965], ["B", 0.4948, 0.2088, 0.6023], ["Mg", 0.209, 0.8391, 0.3306], ["O", 0.6454, 0.3716, 0.4095], ["O", 0.1152, 0.2405, 0.1438], ["B", 0.2585, 0.8686, 0.9831], ["Mg", 0.6651, 0.3169, 0.7212], ["B", 0.4397, 0.7091, 0.6862], ["Mg", 0.5433, 0.9365, 0.4414], ["O", 0.2277, 0.914, 0.6409], ["O", 0.9953, 0.2841, 0.6772], ["B", 0.5947, 0.476, 0.3896], ["O", 0.8336, 0.8246, 0.6254], ["O", 0.2973, 0.4018, 0.649], ["O", 0.5485, 0.442, 0.7127], ["O", 0.1831, 0.3094, 0.5036], ["O", 0.5175, 0.7696, 0.1992], ["O", 0.6901, 0.1801, 0.8164], ["Mg", 0.7373, 0.9154, 0.0326], ["Mg", 0.9314, 0.3291, 0.8241], ["B", 0.9131, 0.7742, 0.9852], ["O", 0.2271, 0.1541, 0.7573], ["Mg", 0.9141, 0.6805, 0.5692], ["O", 0.1519, 0.6767, 0.8293], ["O", 0.7919, 0.0089, 0.8875], ["B", 0.4907, 0.5414, 0.2148], ["Mg", 0.2828, 0.6552, 0.1312], ["O", 0.2908, 0.9256, 0.8883], ["O", 0.6475, 0.7624, 0.0485], ["Mg", 0.1506, 0.9734, 0.7859], ["O", 0.5483, 0.9293, 0.7783], ["Mg", 0.4356, 0.008, 0.1831], ["O", 0.6145, 0.2111, 0.5957], ["B", 0.4541, 0.81, 0.2911], ["Mg", 0.2971, 0.4167, 0.2992], ["Mg", 0.8617, 0.864, 0.7836], ["Mg", 0.1311, 0.1994, 0.6204], ["Mg", 0.8803, 0.0677, 0.2596], ["O", 0.9401, 0.2463, 0.2556], ["O", 0.6882, 0.8681, 0.4886], ["B", 0.0307, 0.9538, 0.3842], ["B", 0.9305, 0.3212, 0.5871], ["O", 0.1128, 0.1048, 0.9115], ["O", 0.9036, 0.4396, 0.5797], ["Mg", 0.0838, 0.5865, 0.9466], ["B", 0.081, 0.7457, 0.7638], ["O", 0.5579, 0.0429, 0.3082], ["O", 0.3333, 0.3399, 0.1277], ["O", 0.1777, 0.9173, 0.0549], ["Mg", 0.4516, 0.8598, 0.8987], ["Mg", 0.3081, 0.6344, 0.8808], ["Mg", 0.1752, 0.089, 0.0709], ["O", 0.4254, 0.7171, 0.7977], ["B", 0.1527, 0.9864, 0.5647], ["Mg", 0.9526, 0.047, 0.9681], ["B", 0.1825, 0.1864, 0.8637], ["O", 0.9754, 0.625, 0.4143], ["B", 0.2597, 0.3917, 0.5395], ["O", 0.9804, 0.0927, 0.124], ["O", 0.7784, 0.6202, 0.4531], ["Mg", 0.3339, 0.3163, 0.7807], ["O", 0.3838, 0.5685, 0.2614], ["O", 0.5857, 0.5083, 0.2767], ["B", 0.0113, 0.1983, 0.1729], ["O", 0.8321, 0.5996, 0.6931], ["O", 0.7606, 0.0155, 0.6194], ["Mg", 0.3866, 0.4427, 0.019], ["O", 0.3362, 0.1272, 0.1227], ["O", 0.0566, 0.0418, 0.6271], ["B", 0.7841, 0.1305, 0.8666], ["B", 0.5305, 0.4886, 0.8204], ["O", 0.989, 0.4418, 0.0827], ["Mg", 0.6361, 0.7014, 0.4824], ["B", 0.91, 0.4814, 0.0078], ["O", 0.4996, 0.5394, 0.1001], ["O", 0.3215, 0.7654, 0.0054], ["O", 0.2383, 0.5356, 0.0107], ["Mg", 0.3828, 0.6296, 0.4301], ["O", 0.0615, 0.9308, 0.2759], ["O", 0.215, 0.2914, 0.9093], ["O", 0.8876, 0.2448, 0.5089], ["O", 0.0639, 0.7129, 0.6532], ["Mg", 0.1205, 0.619, 0.3325], ["O", 0.0335, 0.8518, 0.8079], ["O", 0.3416, 0.2433, 0.2935], ["O", 0.3204, 0.4566, 0.4631], ["O", 0.439, 0.21, 0.5015], ["O", 0.2317, 0.079, 0.5289], ["O", 0.1479, 0.468, 0.2525], ["Mg", 0.3423, 0.0517, 0.6554], ["Mg", 0.622, 0.0721, 0.7065], ["O", 0.7992, 0.5193, 0.0202], ["O", 0.835, 0.7481, 0.8999], ["Mg", 0.209, 0.7475, 0.581], ["Mg", 0.5909, 0.2155, 0.4224], ["Mg", 0.9036, 0.0809, 0.558], ["O", 0.5408, 0.5481, 0.4708], ["O", 0.7267, 0.1528, 0.3311], ["O", 0.446, 0.191, 0.7045], ["Mg", 0.6476, 0.5877, 0.0395], ["Mg", 0.162, 0.3923, 0.0857], ["O", 0.7989, 0.4077, 0.7461], ["O", 0.9943, 0.7021, 0.0284], ["O", 0.5138, 0.9184, 0.0583], ["O", 0.9085, 0.886, 0.0392], ["O", 0.1143, 0.918, 0.4636], ["Mg", 0.9919, 0.4133, 0.243], ["O", 0.2342, 0.7056, 0.4274], ["Mg", 0.4389, 0.4836, 0.5943], ["Mg", 0.8118, 0.3125, 0.371], ["O", 0.9547, 0.4852, 0.8963], ["B", 0.8425, 0.4853, 0.6707], ["B", 0.5249, 0.8893, 0.6724], ["O", 0.6135, 0.546, 0.8792], ["O", 0.3672, 0.8922, 0.2818], ["Mg", 0.2872, 0.1913, 0.4317], ["O", 0.7276, 0.007, 0.185], ["O", 0.493, 0.9733, 0.5965], ["B", 0.6705, 0.0652, 0.2704], ["O", 0.8802, 0.1912, 0.8986], ["B", 0.7615, 0.9012, 0.5742], ["B", 0.3364, 0.234, 0.1787], ["Mg", 0.0579, 0.8293, 0.1342], ["O", 0.42, 0.4628, 0.8636], ["O", 0.8646, 0.4674, 0.333], ["B", 0.557, 0.8164, 0.1014], ["O", 0.9295, 0.0104, 0.4089], ["O", 0.1605, 0.7246, 0.2142], ["O", 0.5299, 0.772, 0.6362], ["O", 0.49, 0.7744, 0.3942], ["O", 0.3705, 0.6484, 0.6131], ["Mg", 0.7918, 0.5778, 0.8529]]}, "run_times": ["r²SCAN and HSE06 on the channel's crystal in our DFT code (8 atoms): 8 s on 16 vCPUs (Intel Xeon).", "melt, quench and vibrations of the glass with PET-MAD, 6 runs (132 atoms): 3,853 to 4,611 s each on 4 vCPUs (AMD EPYC).", "r²SCAN relaxation of the glass in our DFT code, 6 runs (132 atoms): 146 to 517 s each on 16 vCPUs (AMD EPYC, Intel Xeon).", "levels of the glass in our DFT code, once with HSE06 and twice with dielectric-dependent PBE0, 6 runs (132 atoms): 343 to 592 s each on 16 vCPUs (Intel Xeon).", "melt and quench of the insulator on the channel with PET-MAD, 10 runs (301 atoms): 1,231 to 1,827 s each on 16 vCPUs (AMD EPYC).", "r²SCAN relaxation of the stack in our DFT code, 10 runs (397 atoms): 206 to 547 s each on 16 vCPUs (Intel Xeon)."]}